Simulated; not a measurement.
{"material": "amorphous Ta₇₅La₂₅ oxide", "nominal_atomic_percent": {"La": 7.69, "O": 69.23, "Ta": 23.08}, "how_its_cells_were_made": "The learned potential PET-MAD-S 1.6 cooled 6 melts of about 104 atoms (starting temperature 3900 to 4400 K) at 86 to 96 K/ps, with its pressure corrected to DFT's, to 45% of their starting temperature, and then to 300 K in a few ps. VASP, in r²SCAN+rVV10 without spin, then relaxed each glass's atoms and volume at 0 K. Springs kept the hot anions from pairing. So fast a quench leaves more disorder than a real glass has, and the composition may really crystallise or unmix.", "cell": "Number 1 of 6. One cell's values scatter about the glass's.", "atoms_in_the_cell": {"La": 8, "O": 72, "Ta": 24}, "structure": {"method": "A learned potential's quench, last relaxed in r²SCAN+rVV10 by our DFT code.", "cubic_cell_side_angstrom": 11.275, "positions_angstrom": {"La": [[3.97, 6.41, 11.05], [9.51, 2.94, 3.28], [3.43, 10.97, 3.34], [0.46, 4.79, 11.07], [6.59, 5.0, 8.12], [4.22, 0.47, 7.1], [0.52, 8.5, 10.75], [7.99, 8.75, 4.63]], "O": [[1.89, 9.08, 4.2], [11.18, 2.83, 6.96], [2.05, 3.77, 5.8], [4.92, 9.37, 7.8], [8.29, 8.44, 0.79], [7.9, 6.87, 8.82], [6.78, 9.61, 9.98], [10.77, 9.02, 7.35], [8.49, 0.16, 9.43], [2.39, 7.39, 9.46], [5.65, 7.28, 9.92], [1.58, 4.8, 8.82], [10.3, 10.27, 0.33], [8.98, 11.07, 6.38], [7.32, 2.15, 3.96], [9.05, 4.73, 1.81], [7.78, 2.53, 1.38], [2.79, 1.9, 1.96], [5.67, 1.87, 5.77], [2.96, 6.44, 6.53], [7.32, 4.02, 6.13], [3.49, 6.82, 3.7], [10.26, 6.72, 0.5], [0.8, 1.8, 11.03], [1.85, 10.46, 9.98], [4.61, 4.67, 9.44], [4.24, 9.89, 5.41], [10.35, 1.1, 1.99], [7.79, 11.21, 0.88], [9.57, 9.0, 9.54], [10.97, 0.28, 8.64], [0.3, 3.56, 1.79], [3.08, 4.05, 0.14], [2.97, 1.23, 5.19], [5.59, 7.07, 7.29], [9.32, 10.09, 3.28], [0.42, 8.72, 2.0], [0.55, 2.12, 4.03], [6.93, 10.8, 4.65], [1.21, 11.2, 2.41], [4.63, 4.87, 5.02], [6.83, 4.97, 3.68], [9.14, 2.08, 5.49], [10.72, 8.48, 4.84], [4.94, 2.91, 3.22], [11.13, 6.88, 9.09], [10.01, 4.63, 5.08], [5.33, 0.22, 2.15], [9.68, 3.84, 10.52], [0.61, 11.18, 5.7], [5.18, 2.8, 0.7], [7.46, 5.77, 0.22], [0.15, 6.58, 6.65], [1.82, 6.67, 1.04], [8.99, 7.04, 6.04], [9.39, 5.18, 7.77], [5.56, 7.67, 4.91], [6.92, 3.32, 10.08], [3.32, 8.84, 1.87], [5.94, 0.98, 10.48], [8.08, 8.93, 7.53], [5.37, 2.36, 8.39], [2.56, 4.35, 3.21], [6.73, 0.4, 7.45], [4.73, 5.43, 1.9], [6.87, 7.36, 2.62], [8.39, 2.58, 8.05], [1.99, 1.17, 7.62], [2.31, 8.8, 6.88], [1.06, 6.3, 4.14], [3.17, 1.74, 9.81], [9.41, 6.89, 3.32]], "Ta": [[8.38, 9.88, 10.94], [3.74, 3.64, 1.95], [1.57, 6.42, 8.07], [0.88, 1.81, 1.68], [0.84, 9.37, 5.78], [7.48, 0.94, 5.6], [1.28, 1.89, 5.72], [10.54, 6.49, 4.84], [2.7, 5.25, 4.89], [9.54, 7.22, 7.89], [6.39, 1.19, 1.08], [1.39, 0.82, 9.43], [8.7, 6.66, 1.49], [9.58, 10.42, 8.01], [9.51, 3.57, 6.72], [6.07, 3.45, 4.7], [6.44, 8.31, 8.61], [2.07, 7.77, 2.62], [8.15, 4.01, 0.19], [5.55, 6.36, 3.46], [4.56, 2.93, 10.12], [4.24, 8.27, 6.34], [7.13, 1.51, 8.93], [10.7, 10.41, 2.16]]}}, "density": {"method": "The volume that VASP's r²SCAN+rVV10 gave after the learned potential's quench.", "known_error": "It was 4% from the measured density (root mean square) in 45 oxide glasses and dense films.", "g_per_cm3": 7.65}, "thermal_conductivity": {"method": "Calculated by the harmonic theory of Allen and Feldman, in r²SCAN+rVV10 without spin, by our plane-wave PAW DFT code. That relaxed the cell's atoms again at its volume, to 0.003 eV/Å, and found its force constants by perturbation theory, at 500 eV and Γ. They were interpolated to 4×4×4 wavevectors, with the long-ranged forces of the Born charges. A mode's diffusivity sums its couplings to the others by the heat flux, and we gave that sum's delta function a Gaussian's standard deviation of 1 meV, which is four spacings of the lower half of the modes. The modes have Bose–Einstein statistics, and the structure is frozen at every temperature. Anharmonicity, the long free paths of sound waves, any electrons' heat and a film's interfaces are left out.", "known_error": "It usually reads low, and it failed its check on films. For about 55 bulk oxide glasses at room temperature, it gave a median 0.8 of the measured value, and 0.65 to 1.1 for eight in ten. About a quarter of those were measured as diffusivities, which we multiplied by our own heat capacities. For 19 oxide and nitride films the median was 0.8 too, but that range was 0.5 to 1.6, and it predicted the changes between one laboratory's films no better than assuming none. In–Zn and In–Ga–Zn oxides read 0.45 to 0.75, and no oxide of Hf or Zr could be checked. Other temperatures are nearly unchecked, and the cold values can be much lower still, as Si₃N₄'s was at 100 K.", "at_300_k_w_per_m_k": 0.71, "along_x_y_and_z_at_300_k_w_per_m_k": [0.719, 0.703, 0.71], "by_temperature_w_per_m_k": {"100 K": 0.378, "150 K": 0.504, "200 K": 0.595, "250 K": 0.662, "300 K": 0.71, "400 K": 0.772, "500 K": 0.808, "600 K": 0.83}}, "dielectric_response": {"method": "Perturbation theory in r²SCAN+rVV10 by our DFT code, on a shifted 2×2×2 mesh, with the ions' part from the harmonic modes at Γ. One soft mode can dominate that part in a cell.", "known_error": "These weren't themselves checked against measurements. In 356 oxide cells both constants were a median 2% above those of a method in VASP, whose static constant erred by about 25% against measured oxides. That one was 1.6 to 1.8 times too high for five of nine films with much La or Zr, and only 0.4 to 0.6 of the four highest measured constants, those of Nb₂O₅, SrTa₂O₆, LaLuO₃ and a bismuth borate.", "electronic_dielectric_constant": 4.37, "static_dielectric_constant": 23.6, "mean_born_charges_e": {"La": 4.5, "O": -2.52, "Ta": 6.05}}, "run_times": ["r²SCAN+rVV10 relaxation, perturbation theory with a field and Allen–Feldman sums in our DFT code (104 atoms): 713 s on 16 vCPUs (AMD EPYC)."]}